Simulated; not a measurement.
{"formula": "TaFe4Pt", "space_group": "F-43m", "property": "magnetic moments under pressure", "method": {"name": "r²SCAN, from cells of slightly less and more volume with the shape and atoms relaxed, at 0 K", "program": "dft", "known_error": "In our tests of r²SCAN on three strongly magnetic metals, the net moment's fall with pressure was within 12% of the measured one in two of them, but three times too small in YFe₂, and in 29 crystals whose d ln m/d ln V was 1 or more, another meta-GGA found no magnetic order in half, and typically differed by a factor of two in the rest."}, "notes": ["The values leave out spin–orbit coupling.", "The remaining notes are on the crystal's structure and ground state.", "r²SCAN puts the magnetic metals Cr, Fe and Co too low in energy beside many of their compounds, so one that has been made can seem unstable, most of all where that element is among its competing phases.", "r²SCAN can give a metal moments that are too large, or that the real one lacks, and can choose the wrong order."], "structure": {"cell": {"a": 6.785}, "sites": [["Ta", "4a", 0, 0, 0], ["Fe", "16e", 0.6259, 0.6259, 0.6259], ["Pt", "4c", 0.25, 0.25, 0.25]], "relaxed_in": "r²SCAN", "starting_structure": "a calculated one from the Alexandria database"}, "values": {"log_moment_slope_with_log_volume": 0.83, "hydrostatic_bulk_modulus_GPa": 213}, "ground_state": {"method": "r²SCAN", "program": "dft", "energy_above_hull_meV_per_atom": 28, "magnetic_order": "ferrimagnetic"}, "notes_on_the_results": {"notes": ["With 2% less and more volume (steps of 0.02 in ln V), and the shape and atoms relaxed, in the same magnetic order, the pressure changes by +4.46 and −4.05 GPa, which is a bulk modulus of 213 GPa.", "The integral of the spin density's size, which is 2.01 μB per atom, changes by −1.66% when squeezed and by +1.66% when stretched, so d ln m/d ln V is 0.83. The net moment changes by −0.057 and +0.055 μB per formula unit."]}, "run_times": {"this_property": ["r²SCAN relaxation in a fixed cell, 3 runs (6 atoms, 11×11×11 k-mesh, spin-polarised): from 9 s (1 step) to 11 s (2 steps) on 16 vCPUs (AMD EPYC), summing to 30 s."]}}